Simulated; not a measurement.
{"formula": "CaRhRuO6", "space_group": "P-31c", "property": "band gap and magnetic moments under pressure", "method": {"name": "r²SCAN, from cells of slightly less and more volume with the shape and atoms relaxed, at 0 K", "program": "dft", "known_error": "In our tests of r²SCAN on nine mostly stiff crystals without moments, the gap's dE/d ln V was on average 1.0 eV from the measured one and its dE/dP 7 meV per GPa, though a soft crystal's error per GPa can be many times that, and those tests say nothing of a magnet's slopes."}, "notes": ["The remaining notes are on the crystal's structure and ground state.", "The ground state leaves out spin–orbit coupling, which is strong on Rh and Ru, and can change or remove the moments, and with them the order and any gap.", "r²SCAN can choose the wrong magnetic order, or give one to a crystal that really has none."], "caution": "Some of these results are doubtful; see the notes after them.", "structure": {"cell": {"a": 5.18, "c": 9.759}, "sites": [["Ca", "2b", 0, 0, 0], ["Rh", "2c", "1/3", "2/3", 0.25], ["Ru", "2d", "2/3", "1/3", 0.25], ["O", "12i", 0.0046, 0.3782, 0.6425]], "relaxed_in": "r²SCAN", "starting_structure": "a calculated one from the Alexandria database"}, "values": {"gap_slope_with_pressure_meV_per_GPa": -11.0, "gap_slope_with_log_volume_eV": 1.02, "least_direct_gap_slope_with_log_volume_eV": 0.83, "log_moment_slope_with_log_volume": 0.57, "hydrostatic_bulk_modulus_GPa": 92.8}, "ground_state": {"method": "r²SCAN", "program": "dft", "energy_above_hull_meV_per_atom": 55, "band_gap_eV": 0.16, "magnetic_order": "antiferromagnetic", "kind_of_order_is_decided_in_this_method": false}, "notes_on_the_results": {"notes": ["With 1% less and more volume (steps of 0.01 in ln V), and the shape and atoms relaxed, in the same magnetic order, the pressure changes by +0.95 and −0.90 GPa, which is a bulk modulus of 92.8 GPa. Each 1% of volume changes a by 0.11% and c by 0.77%.", "The r²SCAN gap changes by −10 meV when squeezed and by +10 meV when stretched, so dE/d ln V is 1.02 eV and dE/dP is −11.0 meV per GPa.", "The least direct gap changes by −9 meV when squeezed and by +8 meV when stretched, so its dE/d ln V is 0.83 eV and its dE/dP is −9.0 meV per GPa.", "The integral of the spin density's size, which is 0.31 μB per atom, changes by −0.60% when squeezed and by +0.53% when stretched, so d ln m/d ln V is 0.57.", "A slope of under 1 eV in the volume is within the method's error, so even its sign is unsure.", "The remaining notes are on the crystal's structure and ground state.", "The magnetic order is undecided, since the lowest states are too close to rank with confidence.", "Without a U, the gap in r²SCAN of a compound with moments on an open d shell can be several times too narrow."]}, "run_times": {"this_property": ["r²SCAN relaxation in a fixed cell, 5 runs (18 atoms, 196 k-points, spin-polarised): from 16 s (1 step) to 26 s (3 steps) on 16 vCPUs (AMD EPYC), summing to 1.8 min.", "r²SCAN single point with band energies, 3 runs (18 atoms, 196 k-points, bands at 75 k-points, spin-polarised): 25 to 31 s each on 16 vCPUs (AMD EPYC), summing to 83 s.", "Together these used 50 vCPU-minutes."]}}